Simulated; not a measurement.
{"material": "amorphous SiO₂/largely crystalline HfO₂ with an oxide layer of 50% Ga and 50% Yb", "family": "dipole layers between amorphous silica and largely crystalline hafnia", "design": {"dopant": "Ga", "codopant": "Yb", "share": 50}, "added_cations_1e14_per_cm2": {"Ga": 3.63, "Yb": 3.63}, "method": "Learned potentials made this structure. NEP89 quenched the two films, and PET-MAD relaxed them, and then, with every mass set to 25 u, melted the middle of the stack at 5000 K, held it at 3200 K for 4.5 ps, cooled it to 1400 K in 9 ps and then to 100 K, and relaxed it. r²SCAN in VASP at 420 eV (PAW, Γ point, dipole correction) then relaxed it for up to 12 steps, towards 0.12 eV/Å. Atoms tagged 0 stayed where the potentials put them, and those tagged 2 moved as one body. A threshold shift is the vacuum step of a blank, which is the same stack with a layer of HfO₂, less this stack's. The learned potential is poor for open 4f shells, so it melted Lu in place of Yb, and only the DFT relaxation tells the two apart. There Yb is trivalent, with its 4f electrons held in the core, so their levels are left out of the gap. Our DFT code has no PAW file of Eu, Gd or Yb with 4f in the core, so VASP calculated these cells. The undoped ones are our DFT code's.", "check_against_measurements": "This method missed its check: for six elements, differences between mean shifts were 0.32 V off, where 0.25 was allowed and predicting no change gives 0.44. That supports a large change's direction, and not its size. The other quantities are unchecked. No measured shift was compared for Ga. No measured shift was compared for Yb.", "limits": "There is no silicon channel, gate metal or fixed charge, and the layer was put at the interface by hand. The potentials have no explicit long-range electrostatics. PET-MAD's energies favour large dipoles more than r²SCAN's do, so it probably exaggerates differences between layers. The slab's free faces can set its gap. The melt's height is fixed by an assumed volume for each oxide, which the added thickness mostly repeats.", "note": "This is one small glass. Its step scatters from glass to glass by 0.6 to 1.2 V, depending on the layer, so only the mean of many is a prediction. A state's shares are of its weight inside VASP's PAW spheres, and another division would give other shares.", "zero_of_the_shifts": "The blank only adds HfO₂ to HfO₂, which should shift nothing, yet its vacuum step lies 0.26 ± 0.05 V from that of the stack with no layer, for an unknown cause. So the zero of these shifts is unsure by about that much, and those from the blank were mostly more negative than the measured ones.", "threshold_shift_of_all_cells_V": {"mean": 0.029, "standard_error": 0.077, "cells": 128, "mean_from_the_stack_with_no_layer": 0.294}, "r2SCAN": {"vacuum_step_hafnia_less_silica_eV": -1.319, "slab_gap_eV": 4.093, "highest_filled_state_shares": {"O": 0.91, "Si": 0.0, "Hf": 0.06, "Yb": 0.02, "Ga": 0.01}, "lowest_empty_state_shares": {"O": 0.15, "Si": 0.0, "Hf": 0.84, "Yb": 0.01, "Ga": 0.01}, "threshold_shift_V": -0.02, "largest_force_left_eV_per_angstrom": 0.392, "dopants": {"Ga": {"effective_coordination_number": 4.52, "oxygen_bond_angstrom": 1.908, "share_of_its_oxygens_on_Si": 0.27, "share_of_its_oxygens_on_Hf": 0.67}, "Yb": {"effective_coordination_number": 4.95, "oxygen_bond_angstrom": 2.169, "share_of_its_oxygens_on_Si": 0.5, "share_of_its_oxygens_on_Hf": 0.56}}, "Si_O_Si_bridges": 41, "oxygens_on_one_Si": 13, "O_O_bonds": 0}, "structure_from_the_learned_potentials": {"cell_angstrom": [10.5, 10.5, 29.0], "elements": "O Si O O O O Si O O O Si O O O Si O O Si O Si O Si O O O Si O Si Si O Si Si O O O O Si O O O O O Si O O O O O Si Si Si Si O O O O O O O O Si O O Si Si Si O O Si O Si O Hf O O O Hf Hf Hf O O O Hf Hf O O O Hf Hf O O Hf O O O O Hf O O Hf Hf Hf O O O O O O Hf O Hf O O O O O Hf O Hf Hf O Hf O Hf O O O O O O Hf O Hf O O O O O Hf Hf O O O O O Yb O O Ga Ga Yb Ga O O O O O O O O O Yb Yb Ga", "tags": "10101111011001011011101010001011110111000010000100101010010000010110110022222221112212211212111112211222112221112121212121212121221122121211121111111111111111111111", "positions_angstrom": [[9.511, 2.746, 13.217], [9.276, 6.598, 8.849], [1.089, 10.124, 9.8], [2.996, 5.014, 5.132], [8.004, 2.124, 11.104], [7.972, 8.237, 11.924], [9.141, 4.311, 16.362], [9.088, 10.453, 10.223], [1.563, 6.036, 6.863], [8.766, 6.335, 10.339], [0.044, 0.181, 10.869], [9.256, 2.443, 7.416], [2.486, 1.594, 8.856], [3.828, 2.925, 12.601], [8.118, 1.306, 7.305], [6.585, 10.272, 10.893], [4.196, 5.496, 12.125], [5.619, 5.34, 8.403], [2.923, 0.232, 11.444], [2.641, 0.222, 9.866], [5.822, 1.456, 13.852], [3.418, 9.474, 7.386], [1.941, 4.777, 13.3], [8.483, 7.932, 8.33], [3.389, 1.012, 14.425], [4.455, 5.193, 5.835], [5.246, 6.572, 5.472], [1.819, 4.564, 6.199], [6.37, 0.06, 14.492], [4.248, 5.209, 7.493], [4.383, 2.225, 13.945], [0.834, 3.466, 10.277], [1.735, 8.094, 14.5], [10.006, 4.128, 10.995], [0.328, 7.123, 8.795], [5.436, 7.788, 11.396], [6.524, 8.933, 11.852], [2.248, 3.945, 10.832], [0.644, 3.569, 8.703], [4.739, 2.2, 7.549], [10.146, 8.079, 6.421], [4.772, 8.794, 6.81], [8.413, 6.647, 11.909], [6.522, 4.073, 7.884], [7.016, 1.912, 6.271], [3.622, 9.763, 8.989], [6.17, 6.789, 7.931], [5.857, 10.126, 15.997], [5.922, 2.996, 6.793], [5.887, 7.631, 6.557], [7.684, 0.764, 10.218], [8.675, 8.676, 6.905], [0.176, 10.365, 12.435], [8.685, 10.321, 6.954], [0.202, 1.925, 10.861], [0.257, 4.085, 6.096], [2.465, 3.141, 6.72], [10.15, 5.564, 16.183], [2.119, 8.528, 7.239], [7.323, 1.287, 8.72], [10.026, 3.853, 7.55], [3.101, 0.407, 6.653], [5.366, 3.873, 5.533], [5.522, 6.132, 11.437], [0.922, 7.451, 7.302], [9.359, 2.799, 11.667], [6.965, 5.823, 12.144], [9.201, 5.213, 7.95], [3.045, 4.323, 12.262], [5.48, 5.407, 9.982], [3.167, 1.871, 7.401], [7.318, 8.254, 6.067], [9.641, 2.465, 22.338], [8.286, 9.468, 23.799], [3.035, 5.964, 23.809], [8.286, 5.964, 23.8], [9.654, 5.963, 22.332], [6.984, 4.212, 23.438], [9.654, 9.466, 22.33], [9.349, 5.85, 20.151], [3.761, 0.996, 18.047], [6.201, 0.47, 18.433], [1.739, 7.714, 23.439], [6.991, 7.715, 23.43], [1.096, 0.821, 17.983], [8.227, 0.728, 21.849], [5.836, 2.467, 23.867], [0.003, 2.521, 18.442], [7.778, 7.799, 19.773], [2.978, 4.207, 21.858], [1.512, 9.478, 19.849], [1.731, 0.716, 23.446], [0.978, 4.25, 18.345], [4.041, 9.488, 19.878], [3.782, 4.113, 18.211], [6.299, 4.252, 18.452], [4.856, 9.388, 17.919], [0.583, 2.465, 23.868], [5.506, 4.212, 22.054], [5.308, 2.461, 18.641], [2.526, 4.252, 19.771], [4.401, 5.965, 22.336], [0.258, 4.212, 22.056], [5.846, 5.97, 23.859], [3.761, 7.49, 18.058], [9.334, 2.513, 20.067], [2.99, 7.717, 21.854], [5.505, 0.719, 22.054], [4.389, 2.466, 22.345], [4.607, 3.488, 14.976], [2.603, 0.722, 19.746], [4.029, 5.954, 20.175], [5.847, 9.463, 23.86], [6.316, 2.373, 16.749], [5.516, 7.716, 22.042], [1.507, 2.426, 19.933], [6.984, 0.718, 23.437], [8.791, 0.627, 17.938], [4.401, 9.466, 22.338], [2.476, 0.975, 16.324], [3.027, 2.468, 23.827], [2.61, 7.756, 19.713], [8.228, 4.206, 21.85], [7.837, 4.267, 19.798], [0.594, 5.968, 23.863], [0.971, 0.302, 15.151], [3.035, 9.468, 23.81], [4.036, 2.431, 20.247], [0.257, 0.719, 22.055], [2.976, 0.728, 21.859], [5.269, 6.044, 18.494], [6.242, 7.879, 18.223], [1.733, 4.212, 23.445], [8.278, 2.467, 23.818], [9.118, 7.687, 18.254], [0.268, 7.715, 22.046], [7.842, 4.436, 15.451], [8.241, 7.717, 21.845], [7.776, 0.554, 19.854], [10.464, 6.089, 18.388], [9.326, 9.572, 20.18], [0.593, 9.462, 23.861], [1.185, 7.74, 17.823], [6.776, 6.05, 19.997], [9.81, 2.795, 16.316], [9.772, 1.381, 14.694], [7.922, 0.412, 14.999], [5.114, 5.456, 16.483], [6.161, 4.045, 15.93], [7.252, 0.779, 16.837], [0.742, 6.157, 14.28], [3.35, 4.459, 16.29], [9.569, 6.382, 12.961], [1.482, 6.095, 19.861], [6.803, 9.425, 20.314], [3.249, 9.438, 16.573], [2.342, 2.893, 16.245], [6.805, 2.408, 20.019], [2.371, 5.948, 15.936], [8.94, 4.366, 18.028], [6.161, 9.42, 13.377], [2.052, 9.978, 13.388], [10.403, 9.458, 18.375], [2.425, 7.761, 16.294]]}, "structure_after_r2SCAN": {"cell_angstrom": [10.5, 10.5, 29.0], "elements": "O Si O O O O Si O O O Si O O O Si O O Si O Si O Si O O O Si O Si Si O Si Si O O O O Si O O O O O Si O O O O O Si Si Si Si O O O O O O O O Si O O Si Si Si O O Si O Si O Hf O O O Hf Hf Hf O O O Hf Hf O O O Hf Hf O O Hf O O O O Hf O O Hf Hf Hf O O O O O O Hf O Hf O O O O O Hf O Hf Hf O Hf O Hf O O O O O O Hf O Hf O O O O O Hf Hf O O O O O Yb O O Ga Ga Yb Ga O O O O O O O O O Yb Yb Ga", "tags": "10101111011001011011101010001011110111000010000100101010010000010110110022222221112212211212111112211222112221112121212121212121221122121211121111111111111111111111", "positions_angstrom": [[9.444, 2.882, 13.163], [9.276, 6.598, 8.849], [1.064, 10.183, 9.835], [2.996, 5.014, 5.132], [7.972, 2.249, 11.039], [7.925, 8.316, 11.865], [9.012, 4.358, 16.104], [9.073, 10.549, 10.266], [1.563, 6.036, 6.863], [8.69, 6.363, 10.311], [0.031, 0.316, 10.877], [9.256, 2.443, 7.416], [2.486, 1.594, 8.856], [3.838, 2.988, 12.372], [8.118, 1.306, 7.305], [6.549, 10.359, 10.866], [4.146, 5.616, 12.078], [5.619, 5.34, 8.403], [2.926, 0.249, 11.427], [2.637, 0.236, 9.855], [5.743, 1.499, 13.634], [3.418, 9.474, 7.386], [1.938, 4.77, 13.242], [8.483, 7.932, 8.33], [3.307, 1.128, 14.274], [4.455, 5.193, 5.835], [5.246, 6.572, 5.472], [1.819, 4.564, 6.199], [6.255, 0.106, 14.311], [4.248, 5.209, 7.493], [4.325, 2.293, 13.744], [0.823, 3.565, 10.268], [1.72, 8.149, 14.323], [9.996, 4.255, 10.947], [0.328, 7.123, 8.795], [5.415, 7.837, 11.222], [6.462, 8.98, 11.752], [2.239, 4.097, 10.737], [0.644, 3.569, 8.703], [4.739, 2.2, 7.549], [10.146, 8.079, 6.421], [4.772, 8.794, 6.81], [8.348, 6.723, 11.869], [6.522, 4.073, 7.884], [7.016, 1.912, 6.271], [3.622, 9.763, 8.989], [6.17, 6.789, 7.931], [5.736, 10.223, 15.816], [5.922, 2.996, 6.793], [5.887, 7.631, 6.557], [7.664, 0.842, 10.228], [8.675, 8.676, 6.905], [0.132, 10.562, 12.462], [8.685, 10.321, 6.954], [0.183, 2.044, 10.851], [0.257, 4.085, 6.096], [2.465, 3.141, 6.72], [10.018, 5.625, 15.96], [2.119, 8.528, 7.239], [7.323, 1.287, 8.72], [10.026, 3.853, 7.55], [3.101, 0.407, 6.653], [5.366, 3.873, 5.533], [5.491, 6.194, 11.387], [0.922, 7.451, 7.302], [9.307, 2.95, 11.616], [6.909, 5.914, 12.148], [9.201, 5.213, 7.95], [3.041, 4.404, 12.167], [5.49, 5.384, 9.978], [3.167, 1.871, 7.401], [7.318, 8.254, 6.067], [9.448, 2.595, 22.048], [8.093, 9.599, 23.508], [2.842, 6.094, 23.518], [8.092, 6.094, 23.51], [9.461, 6.094, 22.041], [6.791, 4.342, 23.147], [9.46, 9.596, 22.039], [9.189, 5.962, 19.862], [3.639, 1.135, 17.827], [6.055, 0.62, 18.198], [1.546, 7.844, 23.148], [6.798, 7.845, 23.139], [0.978, 0.949, 17.765], [8.034, 0.859, 21.558], [5.643, 2.597, 23.576], [-0.135, 2.647, 18.201], [7.621, 7.918, 19.484], [2.784, 4.337, 21.567], [1.354, 9.607, 19.594], [1.538, 0.847, 23.155], [0.831, 4.372, 18.103], [3.873, 9.614, 19.639], [3.653, 4.221, 17.964], [6.167, 4.382, 18.16], [4.744, 9.52, 17.712], [0.39, 2.595, 23.577], [5.313, 4.342, 21.763], [5.169, 2.6, 18.396], [2.368, 4.385, 19.496], [4.208, 6.095, 22.045], [0.065, 4.342, 21.765], [5.653, 6.1, 23.568], [3.62, 7.625, 17.817], [9.181, 2.629, 19.812], [2.797, 7.847, 21.564], [5.312, 0.849, 21.763], [4.196, 2.596, 22.054], [4.503, 3.572, 14.756], [2.441, 0.854, 19.491], [3.867, 6.081, 19.9], [5.654, 9.593, 23.569], [6.187, 2.483, 16.513], [5.323, 7.846, 21.751], [1.36, 2.559, 19.669], [6.791, 0.848, 23.147], [8.673, 0.749, 17.7], [4.208, 9.596, 22.047], [2.387, 1.118, 16.154], [2.834, 2.598, 23.536], [2.445, 7.891, 19.447], [8.035, 4.336, 21.559], [7.687, 4.392, 19.514], [0.401, 6.098, 23.572], [0.908, 0.296, 15.058], [2.842, 9.598, 23.519], [3.881, 2.561, 19.983], [0.064, 0.849, 21.764], [2.783, 0.858, 21.569], [5.12, 6.167, 18.231], [6.097, 7.995, 17.958], [1.54, 4.342, 23.154], [8.085, 2.597, 23.527], [8.986, 7.798, 17.989], [0.075, 7.846, 21.755], [7.717, 4.524, 15.199], [8.048, 7.847, 21.554], [7.616, 0.677, 19.59], [10.328, 6.204, 18.114], [9.152, 9.694, 19.906], [0.4, 9.592, 23.571], [1.045, 7.874, 17.586], [6.623, 6.171, 19.706], [9.685, 2.846, 16.066], [9.727, 1.334, 14.467], [7.817, 0.456, 14.781], [4.966, 5.597, 16.23], [6.037, 4.176, 15.72], [7.138, 0.908, 16.609], [0.723, 6.214, 14.153], [3.232, 4.559, 16.04], [9.526, 6.452, 12.885], [1.328, 6.234, 19.585], [6.64, 9.542, 20.017], [3.165, 9.58, 16.36], [2.186, 3.014, 16.019], [6.66, 2.547, 19.748], [2.203, 6.044, 15.842], [8.812, 4.415, 17.771], [6.009, 9.419, 13.26], [2.048, 10.035, 13.337], [10.26, 9.58, 18.115], [2.376, 7.869, 16.138]]}, "run_times": ["melt and quench of 2 cells with the learned potential PET-MAD, 64 runs (164 atoms): 2,583 to 5,877 s each on 4 vCPUs (AMD EPYC, Intel Xeon).", "r²SCAN relaxation in VASP, 128 runs (164 atoms): 961 to 6,635 s each on 16 vCPUs (AMD EPYC, Intel Xeon).", "HSE06 single point in VASP, 4 runs (164 atoms): 1,147 to 1,885 s each on 16 vCPUs (AMD EPYC, Intel Xeon)."]}